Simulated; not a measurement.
{"formula": "Al2O3", "space_group": "R-3c", "property": "the electronic and static permittivities, Born charges and optical vibrations at Γ", "method": {"name": "the dielectric response, starting from the crystal as relaxed in PBE+D3", "program": "our DFT code", "run_in": "PBE+D3", "as_run": ["Our DFT code calculated the response to a field and the vibrations at Γ by perturbation theory in PBE+D3, for the relaxed crystal."], "by_quantity": ["birefringence: PBE+D3, of the electrons alone, at long wavelengths; in size", "refractive index: PBE+D3, of the electrons alone, at long wavelengths"], "in_general": "Perturbation theory gives the electronic permittivity and, except in most magnets, the Born charges. Where it can't take the ground state's functional, another stands in. Harmonic vibrations give the ions' part. Against measurements, r²SCAN's electronic permittivity was typically 5% off (HSE06's 2%), at worst 31% high or 66% low, and the top frequency 3%. Across 120 crystals, r²SCAN's static permittivity was typically 4% off below 20, and 21% above. Our DFT code gives the electrons' response and force constants. A repeat uses VASP. Our own scripts take slopes where runs give only forces or Berry phases, impose symmetry and sum rules, find the modes, and apply Gonze and Lee's formulas."}, "notes": ["Our DFT code calculated the response to a field and the vibrations at Γ by perturbation theory in PBE+D3, for the relaxed crystal."], "structure": {"cell": {"a": 4.78, "c": 13.038}, "sites": [["Al", "12c", 0, 0, 0.1479], ["O", "18e", 0.3064, 0, 0.25]], "relaxed_in": "PBE+D3", "starting_structure": "a measured one from the Crystallography Open Database"}, "values": {"electronic_permittivity": 3.25, "static_permittivity": 10.5, "refractive_index": 1.803, "birefringence": 0.01, "lowest_optical_vibration_at_Γ_in_cm⁻¹": 296, "highest_vibration_at_Γ_without_the_longitudinal_shift_in_cm⁻¹": 737, "highest_vibration_at_Γ_with_the_longitudinal_shift_in_cm⁻¹": 880}, "notes_on_the_results": {"notes": ["Electronic permittivity ε∞, with the ions held: 3.26 in the plane of a and b and 3.23 along c, with a mean of 3.25. Well below the gap and above the vibrations, the mean gives a refractive index of 1.803, and the birefringence is 0.010, with the lower index for a field along c.", "Born charges in e, as means over directions: Al +2.98, O −1.98 (principal values −2.25, −2.09 and −1.61).", "Static permittivity, with the ions free and the cell held: 9.74 in the plane of a and b and 11.9 along c, with a mean of 10.5. Of the 7.21 that the ions add to the mean, 2.28 comes from the vibration at 382 cm⁻¹ (kinetic energy 65% O and 35% Al), 2.14 from that at 557 cm⁻¹ (73% O and 27% Al) and 1.86 from that at 425 cm⁻¹ (60% O and 40% Al). The lowest vibration that adds 0.1 or more is at 375 cm⁻¹ (73% Al and 27% O), and adds 0.17. The polar vibrations' mean frequency, weighted by what each adds and taken over inverse squares, is 446 cm⁻¹.", "Optical vibrations at Γ, without the longitudinal shift, run from 296 to 737 cm⁻¹, and number 27. The lowest one's kinetic energy is 97% Al, and the highest one's 98% O. With the field that a long polar wave brings, the highest frequency in any direction is 880 cm⁻¹, and that vibration's kinetic energy is 54% O and 46% Al."]}, "run_times": {"this_calculation": ["Our DFT code, PBE+D3 DFPT Γ-point phonons, permittivity and Born charges with their ground state (10 atoms, 100 k-points, 144-point k-mesh for the field's response in a reduced basis): 2.8 min on 4 vCPUs (Intel Xeon)."]}}